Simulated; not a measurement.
{"formula": "BaCO3", "space_group": "P2_1/m", "property": "effective masses", "method": {"name": "r²SCAN without spin–orbit coupling or phonons, as the bare bands' conductivity masses, averaged over each edge's carriers at 300 K", "program": "The DFT code and BoltzTraP2 26.3.1", "known_error": "In our tests against HSE06 with spin–orbit coupling, r²SCAN's mean masses were 8% off for the electrons of 12 semiconductors and 13% off for the holes of nine, which were mostly too light."}, "notes": ["A carrier's mass is the harmonic mean over directions.", "The distance to the next band is the least at one k-point, among the states within 0.1 eV of the edge.", "Coordinates of k are in the reciprocal axes of the conventional cell.", "The remaining notes are on the crystal's structure and ground state.", "The gap in r²SCAN is typically 20 to 30% too narrow, by our tests."], "structure": {"cell": {"a": 4.553, "b": 5.298, "c": 6.88, "beta": 109.04}, "sites": [["Ba", "2e", 0.1045, 0.25, 0.2705], ["C", "2e", 0.499, 0.25, 0.7425], ["O", "2e", 0.784, 0.25, 0.8627], ["O", "4f", 0.36, 0.0395, 0.6779]], "relaxed_in": "r²SCAN", "starting_structure": "a calculated one from the Materials Project"}, "values": {"electron_mass_mₑ": 1.4, "electron_masses_by_direction_mₑ": {"normal to the ab plane": 0.91, "along b": 1.2, "along a": 5.3}, "electron_density_of_states_mass_mₑ": 1.8, "effective_density_of_conduction_states_at_300_K_per_cm3": 6.3e+19, "conduction_bottom_at": "zone-boundary point k = (0.5, 0, −0.5)", "distance_to_the_next_conduction_band_eV": 0.57, "hole_mass_mₑ": 3.0, "hole_masses_by_direction_mₑ": {"along b": 2.1, "at 20° from the normal to the bc plane": 2.3, "at 20° from c": 11}, "hole_density_of_states_mass_mₑ": 3.6, "effective_density_of_valence_states_at_300_K_per_cm3": 1.7e+20, "valence_top_at": "zone-boundary point k = (0.5, 0, 0)", "distance_to_the_next_valence_band_eV": 0.25}, "ground_state": {"method": "r²SCAN", "program": "dft", "energy_above_hull_meV_per_atom": 15, "magnetic_order": "none"}, "notes_on_the_results": {"notes": ["The remaining notes are on the crystal's structure and ground state.", "The crystal's relaxation began in space group P2_1 with 10 atoms in the primitive cell, and ended within 0.03 Å of the higher symmetry of space group P2_1/m.", "The crystal lies 15 meV per atom above another structure of this formula, a measured one (COD 9013804) in space group Pnma."]}, "run_times": {"this_property": ["r²SCAN single point with band energies (10 atoms, 60 k-points, bands at 103 k-points): 16 s on 4 vCPUs (AMD EPYC).", "r²SCAN single point with band energies, 4 runs (10 atoms, 60 k-points): from 4 s (bands at 255 k-points) to 10 s (bands at 320 k-points) on 16 vCPUs, summing to 29 s.", "BoltzTraP2, band interpolation and Boltzmann transport (10 atoms, 3 bands, 614 irreducible k-points): 8 s on 4 vCPUs (Intel Xeon).", "Together these used 9.3 vCPU-minutes."]}}